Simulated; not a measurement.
{"formula": "Y2Sc3Pd2", "space_group": "C2/m", "property": "Bader charges", "method": {"name": "r²SCAN, with Bader's analysis of the density", "program": "our DFT code", "known_error": "In our tests on over 100 crystals, our DFT code's and VASP's mean charges of an element differed by 0.01 e in the median, and by about 0.3 e at most, in perchlorates, where our DFT code's match a calculation with all the electrons."}, "notes": ["Sites are numbered by element in the order of the structure's list, and are given only where an element's atoms differ by 0.05 e or more.", "A Bader charge is not an oxidation state: in a salt it's usually smaller, and in an alloy it also counts how the atoms share the space.", "Our own script averages the atoms' charges, and gives any maximum of the density on a bond between two like atoms of a non-metal or metalloid to those atoms.", "Electrons between the atoms, as in an electride, count as an atom's unless the density has a maximum there.", "The remaining notes are on the crystal's structure and ground state.", "r²SCAN can give a metal moments that are too large, or that the real one lacks, and can choose the wrong order."], "values": {"mean_charges_e": {"Y": 1.14, "Sc": 0.95, "Pd": -2.57}, "charges_of_unlike_sites_e": {"Sc1": 1.18, "Sc2": 0.84}, "mean_basin_volumes_Å3": {"Y": 21.5, "Sc": 17.7, "Pd": 34.9}}, "structure": {"cell": {"a": 11.865, "b": 3.611, "c": 8.67, "beta": 116.84}, "sites": [["Y", "4i", 0.35, 0, 0.2006], ["Sc", "2a", 0, 0, 0], ["Sc", "4i", 0.119, 0, 0.4394], ["Pd", "4i", 0.338, 0, 0.7672]], "relaxed_in": "r²SCAN", "starting_structure": "a calculated one from the Alexandria database"}, "ground_state": {"method": "r²SCAN", "program": "our DFT code", "energy_above_hull_meV_per_atom": 35, "magnetic_order": "ferromagnetic"}, "run_times": {"this_property": ["Our DFT code, r²SCAN single point with Bader charges (7 atoms, 540 k-points, spin-polarised): 47 s on 16 vCPUs (AMD EPYC)."]}}